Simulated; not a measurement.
{"formula": "KAuS5", "space_group": "Ibam", "property": "point defect", "of": {"defect": "P on S's site", "site": ["S", "16k", 0.2086, 0.1795, 0.1072]}, "method": {"name": "HSE06 supercell at one k-point, with the atoms held where r²SCAN left them after a search in PBEsol, and corrected for its size", "program": "VASP 6.6.1, with our DFT code for the band gap and the permittivities, and pydefect 0.10.1 for the correction"}, "notes": ["Only the nearest neighbours are listed, so longer bonds may be left out.", "The remaining notes are on the crystal's structure and ground state.", "The gap in r²SCAN is typically 20 to 30% too narrow, by our tests."], "caution": "Some of these results are doubtful; see the notes after them.", "values": {"host_band_gap_eV": 2.62, "stable_charges": [1, 0, -1], "transition_levels": [{"charges": "+1/0", "above_valence_band_eV": 0.71, "below_conduction_band_eV": 1.91}, {"charges": "0/-1", "above_valence_band_eV": 1.61, "below_conduction_band_eV": 1.0}]}, "structure": {"cell": {"a": 8.463, "b": 10.869, "c": 15.601}, "sites": [["K", "4a", 0, 0, 0.25], ["K", "4d", 0.5, 0, 0], ["Au", "8g", 0, 0.3633, 0.25], ["S", "8j", 0.0669, 0.161, 0], ["S", "16k", 0.2006, 0.3608, 0.1493], ["S", "16k", 0.2086, 0.1795, 0.1072]], "relaxed_in": "r²SCAN", "starting_structure": "a measured one from the Crystallography Open Database"}, "ground_state": {"method": "r²SCAN", "program": "our DFT code", "energy_above_hull_meV_per_atom": 0, "magnetic_order": "none"}, "notes_on_the_results": {"notes": ["Charges from +1 to −1 were calculated, in a supercell of 56 atoms whose images lie 10.4 Å apart. There, at one mean-value k-point, away from Γ, VASP relaxed eleven defect structures with PBEsol, and then, with r²SCAN, the best at each charge that the defect held. A relaxation stops, often at its first step in the second functional, once it is predicted to gain under 4 meV more in the first or 8 meV in the second, and that gain is counted. One that runs out of steps may have up to 50 meV left. The size correction (after Kumagai and Oba) uses a static permittivity of 5.6 to 8.1 by axis. Of three sites it is on the one that is lowest at a charge of −1, by 0.06 and 0.68 eV in PBEsol. Its other charges were started only there, and on another site its levels may differ.", "VASP then ran HSE06 on three of the defect's structures and on the perfect cell, with the atoms held. Those are the states that were stable in r²SCAN or might become so, and the hybrid hasn't tested any other charge. The valence-band top is the perfect cell's highest level, moved by r²SCAN's step from its k-point to the true top, and the gap of 2.6 eV is HSE06's by our DFT code. These values leave out spin–orbit coupling, which narrows the ground state's gap by 0.06 eV.", "As the Fermi level rises through the gap, the defect's charge goes from +1 to 0, then −1. (+1/0) lies 0.71 eV above the valence-band top and 1.91 eV below the conduction-band bottom. (0/−1) lies 1.61 eV above the valence-band top and 1.00 eV below the conduction-band bottom.", "Counting from the valence-band top, the study from r²SCAN's energies, in the same gap, has (+1/0) at 0.83 eV; (0/−1) at 1.56 eV.", "At a charge of −1, it has 2 S at 2.05 to 2.15 Å, where S had 2 S at 2.07 Å. At a charge of 0, with one unpaired electron and 53% of the atoms' spin on one P, it has 2 S at 2.08 to 2.12 Å, where S had 2 S at 2.07 Å. At a charge of +1, it has 2 S at 2.04 to 2.08 Å, where S had 2 S at 2.07 Å, and lies 0.5 Å off the site, and one S atom has moved 0.9 Å off its site.", "HSE06 often makes so wide a gap too narrow, by a few tenths of an eV or, in the widest, by over 2 eV, so levels may lie further from one edge or both than is given, and one just inside the true gap may be missed."], "on_the_method": {"known_error": "Only two deep acceptors' levels were checked, which were 0.06 and 0.13 eV deeper than measured."}}, "run_times": {"this_property": ["Our DFT code, r²SCAN single point (28 atoms, 16 k-points): 8 s on 4 vCPUs (AMD EPYC).", "Our DFT code, HSE06 single point (28 atoms, 16 k-points): 84 s on 32 vCPUs (Intel Xeon).", "Our DFT code, r²SCAN single point with band energies (28 atoms, 36 k-points, bands at 4 k-points): 13 s on 16 vCPUs (Intel Xeon).", "Our DFT code, r²SCAN DFPT Γ-point phonons, permittivity and Born charges with their ground state (28 atoms, 24 k-points, further k-points of its own for the field's response): 2.3 min on 16 vCPUs (AMD EPYC).", "pydefect, finite-size charge corrections, 12 runs: 2 to 3 s each on 4 vCPUs, summing to 27 s.", "Its runs, timed or not, include those on the perfect crystal, and the semilocal search for the defect's structures."]}}